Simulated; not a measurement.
{"formula": "Rb2Te2", "space_group": "Pbam", "property": "lattice thermal conductivity", "of": {"temperature_K": 300}, "method": {"name": "the phonons' Boltzmann equation with three-phonon, four-phonon and isotope scattering, and wave-like tunnelling between branches, on forces from r²SCAN+rVV10", "program": "The DFT code, phono3py 4.13 and FourPhonon 1.3, with our own scripts for the force constants", "known_error": "In our tests near 300 K, some in PBEsol, crystals that were too anharmonic for this method or had imaginary modes came out at 0.3 to 4 times the measured value."}, "notes": ["Wavevectors q are in the reciprocal axes of the conventional cell.", "The values leave out spin–orbit coupling.", "The remaining notes are on the crystal's structure and ground state.", "Without spin–orbit coupling, a narrow gap in r²SCAN+rVV10 of a compound of Sb, Te, Hg or Tl can be too wide as well as too narrow."], "caution": "Some of these results are doubtful; see the notes after them.", "structure": {"cell": {"a": 5.774, "b": 11.036, "c": 4.845}, "sites": [["Rb", "4g", 0.1679, 0.1344, 0], ["Te", "4h", 0.1432, 0.3959, 0.5]], "relaxed_in": "r²SCAN+rVV10", "starting_structure": "a calculated one from the Materials Project"}, "values": {"conductivity_W_per_m_K": null}, "ground_state": {"method": "r²SCAN+rVV10", "program": "dft", "energy_above_hull_meV_per_atom": 0, "magnetic_order": "none"}, "notes_on_the_results": {"notes": ["The conductivity isn't settled, since in displacements as large as thermal motion's at 300 K the cubic forces are 31.2% of the harmonic ones, and we trust force constants of the lattice at rest only up to 30%. Its phonons' widths are on average 4.3% of their frequencies. The fitted force constants give no imaginary phonon.", "The solution itself came to 0.58 W/(m K), as a mean over directions. That and the figures below may be far off, and count as no values. In our tests, crystals that were too anharmonic mostly came out at 0.4 to 0.9 times their measured conductivities, but CuI at 4 times. The force constants were fitted to the forces in 140 randomly displaced supercells, with Born charges found by perturbation theory with r²SCAN.", "By direction, the solution came to 0.57 W/(m K) along a, 0.57 along b and 0.61 along c.", "The heat capacity is 1.06 MJ/(m³ K). In displacements as large as classical thermal motion's, the cubic forces are 31% of the harmonic ones. The strongest bonds set that figure, which says little of a loosely held atom. Over all the modes, most of which carry little heat, the phonons' widths are on average 4.3% of their frequencies. Four-phonon collisions make 12% of the scattering of those that carry the heat.", "Half of the heat is carried by phonons below 30 cm⁻¹, and nine tenths below 72, in a spectrum that reaches 164 and whose widest gap runs from 117 to 159. Half is carried by free paths of over 6.1 nm, in modes that hold 2.5% of the heat capacity. Half is carried by phonons that are faster than 1.3 km/s, and half by those that live longer than 4.2 ps. These medians follow whichever modes still carry the heat, so more scattering can raise them.", "By frequency, in steps of 10 cm⁻¹ from zero, the shares of the heat are 10, 22, 17, 16, 11, 6, 5, 5 and 3%, with 3% above 90. By branch, counted from the lowest at each wavevector, the first 6 carry 21, 16, 23, 9, 7 and 3%, and the other 18 together 20%.", "These are the 8 modes with the largest shares of the heat on this mesh of 1,365 wavevectors, each with its number of equivalent wavevectors, its frequency, speed and lifetime, and their joint share: branch 3 at q = (0, 0, 1/15), ×2, 13 cm⁻¹, 2.8 km/s, 66 ps, 3.9%; branch 3 at q = (1/13, 1/7, 0), ×4, 16 cm⁻¹, 2.4 km/s, 30 ps, 2.0%; branch 1 at q = (1/13, 0, 1/15), ×4, 9 cm⁻¹, 1.4 km/s, 73 ps, 1.9%; branch 1 at q = (1/13, 0, 0), ×2, 7 cm⁻¹, 1.5 km/s, 110 ps, 1.7%; branch 3 at q = (1/13, 0, 0), ×2, 11 cm⁻¹, 2.4 km/s, 39 ps, 1.6%; branch 1 at q = (0, 1/7, 0), ×2, 6 cm⁻¹, 1.5 km/s, 100 ps, 1.5%; branch 3 at q = (0, 1/7, 0), ×2, 11 cm⁻¹, 2.6 km/s, 32 ps, 1.5%; branch 2 at q = (0, 1/7, 1/15), ×4, 10 cm⁻¹, 1.5 km/s, 49 ps, 1.3%. The modes nearest Γ also stand for the longer waves that the mesh misses, so their shares, and those of the lowest frequencies, depend on the mesh.", "It would be 13% higher without four-phonon scattering, the same with one isotope of each element, and the same by relaxation times, which treat every collision as resisting the flow. Tunnelling between modes gives 15% of it, or 0.09 W/(m K), which is left out of the shares of the heat above. Our own correction for the longest sound waves, which phono3py's mesh samples poorly, gives 8% of the conductivity. In grains of 100 nm, whose walls scatter every phonon, it is 0.50 W/(m K), or 86% as much. That includes 0.09 W/(m K) of tunnelling, which was calculated again with the walls' scattering added to the modes' widths. Of the heat in those grains, tunnelling aside, half is carried below 34 cm⁻¹ and nine tenths below 76, and the lowest three branches carry 54%. With tunnelling, the conductivity within such a grain is 0.50 W/(m K) along a, 0.50 along b and 0.51 along c. Tunnelling isn't calculated again for the mean values without four-phonon scattering and with one isotope of each element, but is held at 0.09 W/(m K).", "By the fitted force constants, the lowest optical mode at Γ is 25 cm⁻¹, moving the atoms mostly along a, with 76% of its kinetic energy on Te and 24% on Rb; and the lowest mode of the waves that double the cell, at q = (0, 1/2, 0), is 21 cm⁻¹, moving the atoms mostly along a, with 66% of its kinetic energy on Te and 34% on Rb. Under 40 cm⁻¹ the fit can be off by tens of cm⁻¹, and can hide a weak instability. A mode can be low because its atoms are heavy, so these shares needn't show which atom is held most loosely.", "At 300 K its phonons are strongly damped. Heat then also shifts their frequencies, which is left out, and can change the value by a third or more.", "A separate calculation of its harmonic spectrum, by frozen waves, found no imaginary mode at its own wavevectors.", "The remaining notes are on the crystal's structure and ground state.", "Only estimates put some other structures of this formula higher, so one may still be lower. They rest on stored DFT results in the DFT code's r²SCAN, shifted by a fit to the scale of the DFT code's r²SCAN+rVV10. Only the shift depends on structures that a learned potential relaxed."]}, "run_times": {"this_property": ["Drawing of randomly displaced supercells: 1 s on 4 vCPUs (AMD EPYC).", "r²SCAN+rVV10 single point, 138 runs: from 6 s (32 atoms, 6 k-points) to 25 s (40 atoms, 16 k-points) on 16 vCPUs, summing to 28 min.", "r²SCAN+rVV10 single point, 6 runs (24 atoms, 8 k-points): 19 to 21 s each on 4 vCPUs (AMD EPYC), summing to 2.0 min.", "r²SCAN DFPT permittivity and Born charges with their ground state (8 atoms, 80 k-points, further k-points of its own for the field's response): 47 s on 16 vCPUs (AMD EPYC).", "phono3py and FourPhonon, phonon Boltzmann transport with three-phonon scattering and randomly sampled four-phonon processes, after a fit of force constants to given forces (8 atoms, 1,365 three-phonon q-points): 2.8 min on 16 vCPUs (Intel Xeon).", "Together these used 8.6 vCPU-hours."]}}